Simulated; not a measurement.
{"formula": "MgIn2Te4", "space_group": "P-42m", "property": "effective masses", "method": {"name": "r²SCAN+rVV10 without spin–orbit coupling or phonons, as the bare bands' conductivity masses, averaged over each edge's carriers at 300 K", "program": "The DFT code and BoltzTraP2 26.3.1", "known_error": "In our tests against HSE06 with spin–orbit coupling, r²SCAN's mean masses were 8% off for the electrons of 12 semiconductors and 13% off for the holes of nine, which were mostly too light."}, "notes": ["A carrier's mass is the harmonic mean over directions.", "The distance to the next band is the least at one k-point, among the states within 0.1 eV of the edge.", "Spin–orbit coupling on its heavy atoms can change the masses markedly.", "Spin–orbit coupling splits a degenerate valence top, and can make the holes' density-of-states mass lighter.", "The remaining notes are on the crystal's structure and ground state.", "The gap in r²SCAN+rVV10 is typically 20 to 30% too narrow, by our tests.", "With spin–orbit coupling a gap in r²SCAN+rVV10 is usually too narrow, so it needn't be nearer the real one than the gap without."], "structure": {"cell": {"a": 6.244, "c": 6.311}, "sites": [["Mg", "1a", 0, 0, 0], ["In", "2f", 0.5, 0, 0.5], ["Te", "4n", 0.2717, 0.2717, 0.2261]], "relaxed_in": "r²SCAN+rVV10", "starting_structure": "a calculated one from the Alexandria database"}, "values": {"electron_mass_mₑ": 0.18, "electron_masses_by_direction_mₑ": {"in the ab plane": 0.16, "along c": 0.21}, "electron_density_of_states_mass_mₑ": 0.17, "effective_density_of_conduction_states_at_300_K_per_cm3": 1.8e+18, "conduction_bottom_at": "Γ", "distance_to_the_next_conduction_band_eV": 0.0, "hole_mass_mₑ": 0.77, "hole_masses_by_direction_mₑ": {"in the ab plane": 0.74, "along c": 0.85}, "hole_density_of_states_mass_mₑ": 2.1, "effective_density_of_valence_states_at_300_K_per_cm3": 7.5e+19, "valence_top_at": "Γ", "distance_to_the_next_valence_band_eV": 0.0}, "ground_state": {"method": "r²SCAN+rVV10", "program": "dft", "energy_above_hull_meV_per_atom": 0, "magnetic_order": "none"}, "notes_on_the_results": {"notes": ["Two bands meet at the valence top, to within 5 meV."]}, "run_times": {"this_property": ["r²SCAN+rVV10 single point with band energies (7 atoms, 36 k-points, bands at 30 k-points): 10 s on 4 vCPUs (AMD EPYC).", "r²SCAN+rVV10 single point with band energies, 5 runs (7 atoms, 36 k-points): from 8 s (bands at 155 k-points) to 16 s (bands at 320 k-points) on 16 vCPUs (AMD EPYC), summing to 64 s.", "BoltzTraP2, band interpolation and Boltzmann transport (7 atoms, 5 bands, 645 irreducible k-points): 20 s on 4 vCPUs (AMD EPYC).", "Together these used 19 vCPU-minutes."]}}